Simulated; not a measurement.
{"title": "Ga in place of Al, by its depth in H-covered AlN(0001)", "sort": "surface segregation", "process": "epitaxy on AlN from the vapour, or its doping, pretreatment or contamination", "equation": "Ga (deep) + Al (shallow) → Ga (shallow) + Al (deep)", "surface": "H-covered AlN(0001): the face that ends in Al. Three top atoms in four bear H.", "series": [{"series": "surface segregation, as the dopant changes (its sublattice: cation sites; crystal: AlN; face: (0001); cover: H; with one top atom in four uncovered)", "what_changes": "the dopant", "here": "Ga"}, {"series": "surface segregation, as the face changes (dopant: Ga; its sublattice: cation sites; crystal: AlN; cover: H)", "what_changes": "the face", "here": "(0001), with one top atom in four uncovered"}], "method": {"slab": "The slab has 10 atomic layers, and was built at the bulk's r²SCAN+rVV10 lattice constants. Its lowest two layers are held, as is the underside's ending of H on three dangling bonds in four and BF₃ on the fourth. The top's reconstruction and cover were chosen, and weren't tested against others. The dopant was relaxed from the lattice's sites. No other form, such as an interstitial, was searched for. For this record DFT relaxed all but the 45 held atoms of the slab's 150 (Al₅₉GaB₃N₆₀H₁₈F₉), in a periodic cell of 10.75 by 10.75 Å at 120° (1.00 nm²) that is 27.5 Å high. Any DFT that went into making the slab beforehand, as for its lattice constants, was done in our DFT code, another plane-wave PAW code.", "dft": "Plane-wave PAW DFT in VASP 6.6.1, with a cutoff of 500 eV, a 2×2 mesh of k-points shifted from Γ by 0.5 and 0.5 of a step, Gaussian smearing of 0.02 eV and a dipole correction. The PAW datasets are VASP's Al, B_GW, F_GW_new, Ga_d, H_GW and N_GW_new, whose projectors are applied in real space on slabs. Structures were converged on r²SCAN+rVV10's own forces, to 0.03 eV/Å unless a doubt says otherwise, by our optimiser, in which a learned potential only chooses the next point. Each energy is then a single point from a fresh start, with its total moment held at a whole number. Where a closed shell on a slab had orbitals that polarise easily, or a narrow gap, a start with opposed moments was tried too, and a triplet if that won, if the gap was narrow or, in r²SCAN+rVV10, if one atom had filled and empty levels close together. A molecule with a small gap was tried at other total moments. Other methods began from r²SCAN+rVV10's moments, and on a slab kept an open shell's total. The lowest state is given, and that search can miss a lower one. The values in HSE06-D3(BJ), rev-vdW-DF2 and RPBE are such single points on r²SCAN+rVV10's structures, and not those methods' own minima or saddles. RPBE has no dispersion term, so can put a state that dispersion binds, as it does a large adsorbed molecule, far too high. Short launches in RPBE start each run, seed its spins, and print the charges of r²SCAN+rVV10's orbitals, which they then hold still. Their energies and forces, of which VASP can warn, aren't used.", "search": "Each slab was relaxed by DFT from the built lattice, with no search for rebuilt forms, so a lower form may exist."}, "known_errors": ["This sort of step missed our check against measurements. Against 6 measured segregation enthalpies on Si(001) and Ge(001), r²SCAN+rVV10 was off by 0.29 eV on average (53% of their mean size), and too low in 4. On the same structures the error was 0.30 eV (53%) in HSE06-D3(BJ), 0.26 eV (47%) in rev-vdW-DF2, 0.28 eV (51%) in RPBE. Of 9 differences over 0.3 eV between those cases, r²SCAN+rVV10 had the right sign in 8, and was off by 0.39 eV (72%) on average. The references are all one laboratory's, from growth that may not have reached equilibrium, and no compound was checked. These checks, and any counts of repeated searches, are from calculations in our DFT code, another code. On our DFT code's structures for 81 cases, VASP's barriers and energies differed from that code's by a mean 0.016 eV in r²SCAN+rVV10 (1.4% of their mean size), by 0.009 eV or less in HSE06-D3(BJ) and RPBE (under 1%), and by 0.031 eV in rev-vdW-DF2 (3%). In the 38 quickest of 64 cases that were repeated whole, r²SCAN+rVV10's values differed by a median 0.013 eV (1%). But three of those searches ended with another path or site, and had values up to fourfold, or 1.5 eV, apart.", "In our DFT code, a finer k-mesh moved barriers and reaction energies by under 0.01 eV on average (under 1%), and by 0.17 eV at most.", "Segregation energies can depend more on the k-mesh than that average, where the dopant gives a carrier. A dopant can also give its carrier to the surface's own states, and its energy then needn't have levelled off by the deep reference's layer. Those tests were in our DFT code.", "Energies are electronic ones, extrapolated to no smearing, with no zero-point, thermal or entropy terms and no spin–orbit coupling. They hold for this slab and coverage, and the slab's size wasn't varied for this case."], "values": [{"quantity": "segregation energy to the top atomic layer (a covered site)", "definition": "The neutral slab's energy with the Ga atom there, less that with it in the fifth atomic layer, so it's negative where the shallower site is favoured. There is one Ga atom to 100 Å² of the face, so neither state is the dilute bulk's. Where a layer has several such sites, the lowest counts. In a covered site the Ga atom starts bonded to that site's H.", "eV": {"r²SCAN+rVV10": -0.65, "HSE06-D3(BJ)": -0.65, "rev-vdW-DF2": -0.63, "RPBE": -0.64}, "agreement": "The slab's 3 methods with dispersion agree on the sign, and span 0.02 eV, or 3% of r²SCAN+rVV10's value. RPBE, without dispersion, has the same sign as r²SCAN+rVV10."}, {"quantity": "segregation energy to the top atomic layer (a threefold site)", "definition": "As for the value before, at this site.", "eV": {"r²SCAN+rVV10": -0.27, "HSE06-D3(BJ)": -0.3, "rev-vdW-DF2": -0.3, "RPBE": -0.33}, "agreement": "The slab's 3 methods with dispersion agree on the sign, and span 0.03 eV, or 11% of r²SCAN+rVV10's value. RPBE, without dispersion, has the same sign as r²SCAN+rVV10."}, {"quantity": "segregation energy to the third atomic layer", "definition": "As for the value before, at this site.", "eV": {"r²SCAN+rVV10": 0.01, "HSE06-D3(BJ)": 0.01, "rev-vdW-DF2": 0.0, "RPBE": 0.0}, "agreement": "The slab's 3 methods with dispersion span 0.01 eV."}], "notes": ["HSE06-D3(BJ)'s exact exchange is on VASP's coarser grid (PRECFOCK = Fast). "], "states": {"about": "All of these are r²SCAN+rVV10's, unless a key names another method. An atom's number is its place in the cell, and a bonded neighbour is any atom within about 1.3 times the sum of the covalent radii, which at a saddle can be a mere contact. A slab's gap and edges are those of the whole thin slab at its k-points, surface states and underside included, so they aren't the material's own. Those points omit Γ, so they can overstate even the slab's gap, and serve only to compare states. The dipole is the whole cell's, and is positive where its positive end is on top. Bader's charges are from VASP's smooth valence density, in basins that critic2 found, and in tests lay up to 0.23 e from those of our DFT code (about 6% of Si's, and 10% of H's). ", "each": [{"state": "Ga in the top atomic layer (a covered site)", "formula": "Al₅₉GaB₃N₆₀H₁₈F₉", "forms_relaxed_by_dft": 1, "bonded_neighbours_Å": {"Ga6": "H149 1.54, N17 1.97, N16 2.00, N20 2.00"}, "bader_charges_e": {"Ga6": 1.41}, "gap_eV": {"r²SCAN+rVV10": 4.07, "HSE06-D3(BJ)": 4.88}, "band_edges_from_the_vacuum_eV": {"r²SCAN+rVV10": {"highest_filled": -8.06, "lowest_empty": -3.99}, "HSE06-D3(BJ)": {"highest_filled": -8.57, "lowest_empty": -3.69}}, "dipole_e_Å": -0.43, "positions_Å": "Ga6 3.55 3.10 18.77; N16 4.50 1.53 17.97; N17 1.76 3.10 17.96; N20 4.50 4.67 17.97; H149 3.60 3.10 20.31"}, {"state": "Ga in the top atomic layer (a threefold site)", "formula": "Al₅₉GaB₃N₆₀H₁₈F₉", "forms_relaxed_by_dft": 1, "bonded_neighbours_Å": {"Ga1": "N13 1.88, N16 1.88, N23 1.88"}, "bader_charges_e": {"Ga1": 1.55}, "gap_eV": {"r²SCAN+rVV10": 3.56, "HSE06-D3(BJ)": 4.47}, "band_edges_from_the_vacuum_eV": {"r²SCAN+rVV10": {"highest_filled": -8.14, "lowest_empty": -4.58}, "HSE06-D3(BJ)": {"highest_filled": -8.65, "lowest_empty": -4.18}}, "dipole_e_Å": -0.5, "positions_Å": "Ga1 3.58 0.00 18.32; N13 1.73 0.00 17.97; N16 4.51 1.60 17.97; N23 4.51 -1.60 17.97"}, {"state": "Ga in the third atomic layer", "formula": "Al₅₉GaB₃N₆₀H₁₈F₉", "forms_relaxed_by_dft": 2, "bonded_neighbours_Å": {"Ga29": "N17 1.91, N39 1.96, N42 1.96, N43 1.96"}, "bader_charges_e": {"Ga29": 1.6}, "gap_eV": {"r²SCAN+rVV10": 4.03, "HSE06-D3(BJ)": 4.84}, "band_edges_from_the_vacuum_eV": {"r²SCAN+rVV10": {"highest_filled": -8.15, "lowest_empty": -4.11}, "HSE06-D3(BJ)": {"highest_filled": -8.66, "lowest_empty": -3.82}}, "dipole_e_Å": -0.48, "positions_Å": "N17 1.79 3.10 18.05; Ga29 1.79 3.10 16.14; N39 0.87 1.51 15.45; N42 3.63 3.10 15.45; N43 0.88 4.69 15.45"}, {"state": "Ga in the fifth atomic layer", "formula": "Al₅₉GaB₃N₆₀H₁₈F₉", "forms_relaxed_by_dft": 2, "bonded_neighbours_Å": {"Ga49": "N61 1.95, N71 1.95, N64 1.95, N37 1.96"}, "bader_charges_e": {"Ga49": 1.6}, "gap_eV": {"r²SCAN+rVV10": 4.01, "HSE06-D3(BJ)": 4.81}, "band_edges_from_the_vacuum_eV": {"r²SCAN+rVV10": {"highest_filled": -8.14, "lowest_empty": -4.13}, "HSE06-D3(BJ)": {"highest_filled": -8.65, "lowest_empty": -3.84}}, "dipole_e_Å": -0.51, "positions_Å": "N37 3.58 0.00 15.58; Ga49 3.58 0.00 13.62; N61 1.75 0.00 12.95; N64 4.50 1.59 12.96; N71 4.50 -1.59 12.96"}]}, "run_times": ["r²SCAN+rVV10 relaxation in VASP, with the learned potential PET-MAD choosing the steps, 6 runs (150 atoms): 864 to 1,397 s each on 32 vCPUs (AMD EPYC, Intel Xeon).", "r²SCAN+rVV10 single point in VASP, after a rough start in RPBE, 6 runs (150 atoms): 404 to 523 s each on 32 vCPUs (AMD EPYC, Intel Xeon).", "rev-vdW-DF2 single point in VASP, after a rough start in RPBE, 4 runs (150 atoms): 592 to 1,069 s each on 16 vCPUs (AMD EPYC).", "RPBE single point in VASP, after a rough start in RPBE, 4 runs (150 atoms): 429 to 841 s each on 16 vCPUs (AMD EPYC).", "HSE06-D3(BJ) single point in VASP, after a rough start in RPBE, 4 runs (150 atoms): 2,963 to 4,905 s each on 32 vCPUs (AMD EPYC, Intel Xeon)."]}